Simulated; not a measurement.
{"formula": "CsCuF6", "space_group": "R-3m", "property": "band gap", "method": {"name": "HSE06, without phonons or spin–orbit coupling, but for the values that name the coupling", "program": "dft", "known_error": "In our one test on a compound with trivalent Cu, Ag or Au, the mixed-valent AgO, HSE06's gap was a few tenths of an eV narrower than the measured one, though it often overstates other metals' gaps between d levels."}, "notes": ["If this gap lies between the filled and the empty d levels of Cu, HSE06 may overstate it, since in pyrite it sets such levels over 1 eV farther apart than GW does (Zhang and Jiang, 2021, Front. Chem. 9, 747972).", "Coordinates of k are in the reciprocal axes of the conventional cell."], "structure": {"cell": {"a": 7.752, "c": 7.795}, "sites": [["Cs", "3a", 0, 0, 0], ["Cu", "3b", 0, 0, 0.5], ["F", "18h", 0.1066, 0.8934, 0.6314]], "relaxed_in": "r²SCAN", "starting_structure": "a calculated one from the Alexandria database"}, "values": {"band_gap_eV": 2.68, "gap_type": "indirect", "valence_top_at": "Γ", "conduction_bottom_at": "zone-boundary point k = (0.5, 0.5, 0)", "least_direct_gap_eV": 2.76, "least_direct_gap_at": "Γ", "band_gap_with_spin_orbit_eV": 2.68}, "ground_state": {"method": "r²SCAN", "program": "dft", "energy_above_hull_meV_per_atom": 35, "band_gap_eV": 1.11, "magnetic_order": "none"}, "notes_on_the_results": {"notes": ["Spin–orbit coupling doesn't change the gap in r²SCAN on this structure, and so is taken not to change HSE06's.", "In hindsight, the test on AgO probably shows no error of HSE06's.", "The remaining notes are on the crystal's structure and ground state.", "Another structure of this formula, one from Alexandria in space group R-3m too but with its atoms arranged differently, lies 10 meV per atom below the crystal."]}, "run_times": {"this_property": ["HSE06 single point (8 atoms, 128 k-points): 12 s on 16 vCPUs (Intel Xeon).", "r²SCAN+SOC single point with band energies (8 atoms, 80 k-points, with a search for the band edges over many further k-points): 18 s on 16 vCPUs (Intel Xeon).", "Together these used 8.0 vCPU-minutes.", "Of these, the runs added for a study of the band edges with spin–orbit coupling (methods run: r²SCAN+SOC) used 4.8 vCPU-minutes.", "A calculation may also rest on runs that weren't added for it."]}}